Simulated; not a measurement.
{"formula": "V4O3F9", "space_group": "P1", "property": "magnetocrystalline anisotropy and orbital moments", "method": {"name": "r²SCAN with spin–orbit coupling, by second variation with a local stand-in for r²SCAN's exchange–correlation kernel in the spins' response", "program": "dft", "known_error": "Our tests hardly cover such a crystal, and so don't give its error."}, "notes": ["These values belong to the calculated collinear order, which may well not be the real one, and another order would have others.", "Orbital moments are means over a site's atoms, within atomic spheres, in second variation, and positive where parallel to the atom's spin.", "The finest k-mesh has 720 points, with 117 empty bands and a smearing of 0.05 eV.", "The anisotropy is for 0 K, and includes the dipolar energy. We haven't tested the orbital moments against measurements.", "An element's sites are numbered as they come in the structure.", "The remaining notes are on the crystal's structure and ground state.", "In our tests on five chlorides and bromides, the gap in r²SCAN with a U was up to 1.5 eV too narrow. We have tested no fluoride, whose gap may be several eV too narrow.", "r²SCAN+U can choose the wrong magnetic order, or give one to a crystal that really has none."], "caution": "Some of these results are doubtful; see the notes after them.", "structure": {"cell": {"a": 5.137, "b": 5.284, "c": 8.927, "alpha": 73.42, "beta": 89.51, "gamma": 61.31}, "sites": [["V", "1a", 0, 0, 0], ["V", "1a", 0.2362, 0.4783, 0.7511], ["V", "1a", 0.4998, 0.9803, 0.4892], ["V", "1a", 0.7612, 0.5252, 0.2491], ["O", "1a", 0.096, 0.2627, 0.834], ["O", "1a", 0.5383, 0.7654, 0.3791], ["O", "1a", 0.9044, 0.7379, 0.1642], ["F", "1a", 0.0297, 0.7693, 0.865], ["F", "1a", 0.0707, 0.253, 0.431], ["F", "1a", 0.4188, 0.7372, 0.0796], ["F", "1a", 0.4242, 0.7473, 0.6732], ["F", "1a", 0.4706, 0.2476, 0.6206], ["F", "1a", 0.5693, 0.2688, 0.3318], ["F", "1a", 0.583, 0.263, 0.919], ["F", "1a", 0.9269, 0.7613, 0.5723], ["F", "1a", 0.9717, 0.2263, 0.1383]], "relaxed_in": "r²SCAN+U (U = 1 eV on V)", "starting_structure": "a calculated one from the Alexandria database"}, "values": {"anisotropy_constant_MJ_per_m3": 0.029, "anisotropy_energy_meV_per_magnetic_atom": 0.0092, "easy_axis": "[1 −0.61 0.33]", "hard_axis": "[0.41 1 −0.43]", "direction_is_clear_of_the_known_error": false, "spin_magnetisation_T": 0.29, "orbital_moments_μB": {"spins along [1 −0.61 0.33]": {"V1": -0.04, "V2": -0.014, "V3": -0.014, "V4": -0.014}, "spins along [−0.63 1 0.59]": {"V1": -0.04, "V2": -0.014, "V3": -0.023, "V4": -0.013}}}, "ground_state": {"method": "r²SCAN+U", "program": "dft", "energy_above_hull_meV_per_atom": 1, "magnetic_order": "ferromagnetic", "kind_of_order_is_decided_in_this_method": false}, "notes_on_the_results": {"notes": ["These values may be far off, even in sign, since it is an insulator whose V has 2 of one spin's d orbitals, and none of the other's, over 80% full.", "Spin–orbit coupling is added to the collinear state by second variation. In r²SCAN the spin moments within atomic spheres are V1 1.34, V2 0.84, V3 0.83, V4 0.81, O1 −0.15, O2 −0.14, O3 −0.16 μB. This calculation leaves out the U, so its moments and gap differ from the ground state's. Without spin–orbit coupling, and on a rough k-mesh, the gap is about 0.8 eV.", "The easiest direction comes out as [1 −0.61 0.33]. Spins along [−0.63 1 0.59] cost 0.0092 meV per magnetic atom more, and along [0.41 1 −0.43], the hardest, 0.0503. The barrier between the first two is K = 0.0293 MJ/m³, to within about 0.0004 from the k-points and their smearing. K is less than semilocal functionals usually miss by in an insulator, so which direction is easier isn't settled.", "In meV per magnetic atom, the energy along [−0.63 1 0.59] less that along [1 −0.61 0.33] is made of +0.0072 from spin–orbit coupling in second variation and +0.0020 from the dipolar fields of every atom's moment, an anion's too (without a sample's shape). Half the change in each element's spin–orbit energy is V +0.0084, O +0.0003, F −0.0015. That splits what two elements cause together equally between them, and would add up to the first part if second order were exact.", "The anisotropy field 2|K|/M would be 0.255 T and the hardness 0.66, but no field, magnetic hardness or energy product is given as a value, since K's sign isn't settled.", "The DFT code's own check of how the spins respond is poor here, so second variation may be far off a self-consistent result.", "The remaining notes are on the crystal's structure and ground state.", "The magnetic order is undecided, since the lowest states are too close to rank with confidence."]}, "run_times": {"this_property": ["r²SCAN single point with force-theorem magnetic anisotropy, 3 runs (16 atoms, spin-polarised): from 40 s (60 k-points) to 14 min (90 k-points, 720-point k-mesh for the non-self-consistent bands) on 16 vCPUs, summing to 16 min.", "pymatgen, Ewald sums of magnetic dipoles: 2 s on 4 vCPUs (AMD EPYC).", "Together these used 4.2 vCPU-hours."]}}